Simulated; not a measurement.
{"formula": "P4ON6", "space_group": "Pnnm", "property": "point defect", "of": {"defect": "O vacancy"}, "method": {"name": "DD-RSH-CAM supercell at one k-point, with the atoms held where r²SCAN left them after a search in PBEsol, and corrected for its size", "program": "VASP 6.6.1, with our DFT code for the band gap and the permittivities, and pydefect 0.10.1 for the correction", "known_error": "Seven anion vacancies' levels were 0.2 eV from measured ones on average."}, "notes": ["Charges from +2 to −2 were calculated, in a supercell of 88 atoms whose images lie 11.5 Å apart. There, at one mean-value k-point, away from Γ, VASP relaxed 13 defect structures with PBEsol, and then, with r²SCAN, the best at each charge that the defect held. A relaxation stops, often at its first step in the second functional, once it is predicted to gain under 4 meV more in the first or 8 meV in the second, and that gain is counted. One that runs out of steps may have up to 50 meV left. The size correction (after Kumagai and Oba) uses a static permittivity of 6.0 to 7.6 by axis.", "In our tests on nine oxides of Zn, Cd or main-group metals, DD-RSH-CAM's gap was always wider than the measured one, by 0.7 eV on average. So this gap may be too wide, and levels may lie nearer one edge or both than is given.", "The remaining notes are on the crystal's structure and ground state.", "The gap in r²SCAN is typically 20 to 30% too narrow, by our tests."], "caution": "Some of these results are doubtful; see the notes after them.", "values": {"host_band_gap_eV": 7.74, "stable_charges": [2, 0, -1, -2], "further_charges_may_be_stable": true, "transition_levels": [{"charges": "+2/0", "above_valence_band_eV": 2.33, "below_conduction_band_eV": 5.41}, {"charges": "0/-1", "above_valence_band_eV": 5.16, "below_conduction_band_eV": 2.57}, {"charges": "-1/-2", "above_valence_band_eV": 5.53, "below_conduction_band_eV": 2.2}]}, "structure": {"cell": {"a": 6.115, "b": 6.859, "c": 6.839}, "sites": [["P", "4e", 0, 0, 0.1859], ["P", "4g", 0.2057, 0.36, 0], ["O", "2c", 0, 0.5, 0], ["N", "4g", 0.1021, 0.137, 0], ["N", "8h", 0.1754, 0.8795, 0.2986]], "relaxed_in": "r²SCAN", "starting_structure": "a calculated one from the Materials Project"}, "ground_state": {"method": "r²SCAN", "program": "our DFT code", "energy_above_hull_meV_per_atom": 0, "magnetic_order": "none"}, "notes_on_the_results": {"notes": ["VASP then ran DD-RSH-CAM on five of the defect's structures and on the perfect cell, with the atoms held. Those are the states that were stable in r²SCAN or might become so, and the hybrid hasn't tested any other charge. The valence-band top is the perfect cell's highest level, moved by r²SCAN's step from its k-point to the true top, and the gap of 7.7 eV is DD-RSH-CAM's by our DFT code. DD-RSH-CAM's share of exact exchange falls from 100% at short range to 30% at long range, which is the inverse of the crystal's electronic permittivity, and is half way between at 0.4 Å.", "As the Fermi level rises through the gap, the defect's charge goes from +2 to 0, then −1, then −2. (+2/0) lies 2.33 eV above the valence-band top and 5.41 eV below the conduction-band bottom. It takes more than one electron at once (negative U), and there the charge +1 lies 0.59 eV higher. (0/−1) lies 5.16 eV above the valence-band top and 2.57 eV below the conduction-band bottom. (−1/−2) lies 5.53 eV above the valence-band top and 2.20 eV below the conduction-band bottom.", "Counting from the valence-band top, the study from r²SCAN's energies, in HSE06's gap of 6.0 eV, has (+2/0) at 1.26 eV; (0/−1) at 4.09 eV; (−1/−2) at 4.45 eV. That puts (+2/0) 4.76 eV, (0/−1) 1.93 eV and (−1/−2) 1.57 eV below HSE06's conduction-band bottom.", "At a charge of +2, its 2 nearest P (at first 1.58 Å away) move about 0.5 Å outwards. At a charge of 0, its 2 nearest P (at first 1.58 Å away) move about 0.3 Å inwards. At a charge of −1, with one unpaired electron and 61% of the atoms' spin on two P, its 2 nearest P (at first 1.58 Å away) move about 0.1 Å inwards. At a charge of −2, its 2 nearest P (at first 1.58 Å away) move by under 0.05 Å on average.", "At a charge of −2, DD-RSH-CAM leaves a force of 1.2 eV/Å, net of any in the perfect cell, on an atom, so that state might gain up to some tenths of an eV by relaxing.", "The study in r²SCAN has these doubts, which the hybrid hasn't tested. With the Fermi level at the conduction-band bottom, N on O's site and a distant vacancy of N together cost 3.1 eV less, so there this vacancy may turn into such a pair."]}, "run_times": {"this_property": ["Our DFT code, r²SCAN DFPT permittivity and Born charges with their ground state (22 atoms, 36 k-points, further k-points of its own for the field's response): 12 s on 16 vCPUs (AMD EPYC).", "Our DFT code, RPA@r²SCAN dielectric matrix at one q-point with its ground state (22 atoms, 2 k-points, 1,197 empty bands, 150 eV screening cutoff): 27 s on 16 vCPUs (AMD EPYC).", "Our DFT code, DD-RSH-CAM single point (22 atoms, 3×3×3 k-mesh): 41 s on 16 vCPUs (AMD EPYC).", "Our DFT code, DD-RSH-CAM's screened stand-in single point with band energies (22 atoms, 3×3×3 k-mesh, bands at 7 k-points): 1.7 min on 16 vCPUs (AMD EPYC).", "Our DFT code, r²SCAN single point (22 atoms, 36 k-points): 8 s on 4 vCPUs (AMD EPYC).", "Our DFT code, HSE06 single point with band energies (22 atoms, 3×3×3 k-mesh, bands at 7 k-points): 84 s on 16 vCPUs (AMD EPYC).", "Our DFT code, r²SCAN single point with band energies (22 atoms, 90 k-points, bands at 4 k-points): 13 s on 4 vCPUs (AMD EPYC).", "Our DFT code, r²SCAN DFPT Γ-point phonons, permittivity and Born charges with their ground state (22 atoms, 36 k-points, further k-points of its own for the field's response): 30 s on 16 vCPUs (AMD EPYC).", "pydefect, finite-size charge corrections, 18 runs: 2 to 3 s each on 4 vCPUs (AMD EPYC), summing to 40 s.", "Its runs, timed or not, include those on the perfect crystal, and the semilocal search for the defect's structures."]}}